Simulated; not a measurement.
{"formula": "BaCuBe2F8", "space_group": "C2/m", "property": "electric field gradients and quadrupole couplings", "method": {"name": "r²SCAN+U (U = 3 eV on Cu)", "program": "dft", "known_error": "In our tests on 74 crystals, none a known magnet or with a U, 83 quadrupole couplings lay typically 10% from the measured ones, but small ones can be far off, and in four salts with nearly degenerate d orbitals Fe's Mössbauer splittings were mostly 1.6 to 3 times too large."}, "notes": ["The gradients are for atoms at rest. Vzz is the tensor's principal value of largest size. A coupling is the size of eQVzz/h, for the isotope's tabulated quadrupole moment Q (Stone, IAEA, INDC(NDS)-0833, 2021). A site's number counts its element's sites in the structure's order.", "The gradients are those of the magnetic state, whose order, uneven filling of the orbitals or slight distortion can give a site a gradient or an asymmetry that the structure's symmetry forbids. Where it makes a site's atoms differ, the largest is given. An NQR line leaves out the hyperfine field of that order, which would split it.", "The remaining notes are on the crystal's structure and ground state.", "In our tests on five chlorides and bromides, the gap in r²SCAN with a U was up to 1.5 eV too narrow. We have tested no fluoride, whose gap may be several eV too narrow.", "r²SCAN+U can choose the wrong magnetic order, or give one to a crystal that really has none."], "caution": "The crystal's structure or ground state is in some doubt; see the notes after the results.", "values": {"sites": {"Ba": {"Vzz_1e21_V_per_m2": -16.4, "asymmetry": 0.35, "isotope": "137Ba", "quadrupole_coupling_size_MHz": 93.8, "highest_NQR_line_MHz": 47.9}, "Cu": {"Vzz_1e21_V_per_m2": 27.5, "asymmetry": 0.1, "Vzz_axis": "towards a neighbouring F", "isotope": "63Cu", "quadrupole_coupling_size_MHz": 146, "highest_NQR_line_MHz": 73.3}, "Be": {"Vzz_1e21_V_per_m2": 0.04, "asymmetry": 0.19, "isotope": "9Be", "quadrupole_coupling_size_MHz": 0.052, "highest_NQR_line_MHz": 0.026}, "F1": {"Vzz_1e21_V_per_m2": 12.0, "asymmetry": 0.36}, "F2": {"Vzz_1e21_V_per_m2": 5.02, "asymmetry": 0.2}, "F3": {"Vzz_1e21_V_per_m2": 6.37, "asymmetry": 0.57}}}, "structure": {"cell": {"a": 7.885, "b": 5.318, "c": 7.68, "beta": 97.52}, "sites": [["Ba", "2a", 0, 0, 0], ["Cu", "2c", 0, 0, 0.5], ["Be", "4i", 0.3788, 0, 0.7124], ["F", "4i", 0.2375, 0, 0.5546], ["F", "4i", 0.3158, 0, 0.8975], ["F", "8j", 0.0106, 0.2603, 0.2956]], "relaxed_in": "r²SCAN+U (U = 3 eV on Cu)", "starting_structure": "a calculated one from the Alexandria database"}, "ground_state": {"method": "r²SCAN+U", "program": "dft", "energy_above_hull_meV_per_atom": 37, "magnetic_order": "ferromagnetic", "kind_of_order_is_decided_in_this_method": false}, "notes_on_the_results": {"notes": ["By Löwdin's projections, Cu's d orbitals hold 9.13 electrons, and dxy + dx²−y² − (dxz + dyz)/2 − dz² is +0.83, with z along the axis of Vzz. These counts move charge from anions to cations, so they compare only between sites with like neighbours, and to about 0.03 electron. A positive imbalance makes Vzz more positive, but uneven p orbitals, which aren't counted, often outweigh it.", "The remaining notes are on the crystal's structure and ground state.", "The magnetic order is undecided, since the lowest states are too close to rank with confidence.", "The gap depends on the order: in r²SCAN+U and on the same k-points, another state, with opposed spins and no net moment, has a gap that is 0.12 eV wider.", "The electrons with a U may settle in several states, and this is the lowest that a search found in this cell."]}, "run_times": {"this_property": ["r²SCAN+U single point with electric field gradients (12 atoms, 256 k-points, spin-polarised): 28 s on 16 vCPUs (Intel Xeon).", "r²SCAN+U single point (12 atoms, 256 k-points, spin-polarised): 45 s on 16 vCPUs (Intel Xeon).", "Together these used 19 vCPU-minutes."]}}